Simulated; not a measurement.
{"formula": "TlAg2ScF6", "space_group": "R-3", "property": "effective masses", "method": {"name": "r²SCAN without spin–orbit coupling or phonons, as the bare bands' conductivity masses, averaged over each edge's carriers at 300 K", "program": "The DFT code and BoltzTraP2 26.3.1"}, "notes": ["A carrier's mass is the harmonic mean over directions.", "The distance to the next band is the least at one k-point, among the states within 0.1 eV of the edge.", "Spin–orbit coupling on its heavy atoms can change the masses markedly.", "Values are capped at 50 mₑ. A heavier mass is only rough, and the interpolation's noise can make it far too light.", "Coordinates of k are in the reciprocal axes of the conventional cell.", "The remaining notes are on the crystal's structure and ground state.", "r²SCAN puts Cu's and Ag's filled d levels too high, so such a compound's gap is typically 1 to 2 eV too narrow, and can close.", "With spin–orbit coupling a gap in r²SCAN is usually too narrow, so it needn't be nearer the real one than the gap without."], "caution": "Some of these results are doubtful; see the notes after them.", "structure": {"cell": {"a": 6.252, "c": 14.948}, "sites": [["Tl", "3a", 0, 0, 0], ["Ag", "6c", 0, 0, 0.2763], ["Sc", "3b", 0, 0, 0.5], ["F", "18f", 0.0139, 0.2678, 0.4204]], "relaxed_in": "r²SCAN", "starting_structure": "a calculated one from the Alexandria database"}, "values": {"electron_mass_mₑ": 0.92, "electron_masses_by_direction_mₑ": {"in the ab plane": 0.89, "along c": 0.99}, "electron_density_of_states_mass_mₑ": 1.6, "effective_density_of_conduction_states_at_300_K_per_cm3": 5e+19, "conduction_bottom_at": "zone-boundary point k = (0, 0, 1.5)", "distance_to_the_next_conduction_band_eV": 1.2, "hole_mass_mₑ": 42, "hole_masses_by_direction_mₑ": {"in the ab plane": 37, "along c": "over 50"}, "hole_density_of_states_mass_mₑ": 40, "effective_density_of_valence_states_at_300_K_per_cm3": 6.3e+21, "valence_top_at": "near k = (0.23, 0.2, 0.5)", "distance_to_the_next_valence_band_eV": 0.0}, "ground_state": {"method": "r²SCAN", "program": "dft", "energy_above_hull_meV_per_atom": 38, "magnetic_order": "none"}, "notes_on_the_results": {"notes": ["Holes, whose edge lies at a point near k = (0.23, 0.2, 0.5): 37.0 mₑ in the ab plane and 57 along c, with a harmonic mean of 41.8. Their density-of-states mass, with all bands and valleys, is 39.7 mₑ. At the edge's own wavevector, the next band lies 0.08 eV lower. Among the states within 0.1 eV of the edge, that vertical distance falls to zero.", "HSE06 puts the valence top at zone-boundary point k = (0.5, 0, 0.5), so the holes' masses may differ from these."], "on_the_method": {"known_error": "We have no test on bands as narrow as its holes', whose masses depend strongly on the functional, and whose real carriers often hop as small polarons."}}, "run_times": {"this_property": ["r²SCAN single point with band energies, 2 runs (10 atoms, 4×4×4 k-mesh): 9 s (bands at 1 k-point) and 12 s (bands at 60 k-points) on 4 vCPUs (Intel Xeon).", "r²SCAN single point with band energies, 4 runs (10 atoms, 4×4×4 k-mesh): from 7 s to 12 s (both of those: bands at 320 k-points) on 16 vCPUs (Intel Xeon), summing to 35 s.", "BoltzTraP2, band interpolation and Boltzmann transport (10 atoms, 6 bands, 583 irreducible k-points): 7 s on 4 vCPUs (Intel Xeon).", "Together these used 11 vCPU-minutes."]}}